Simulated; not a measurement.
{"formula": "Rb2YIO6", "space_group": "R-3m", "property": "effective masses", "method": {"name": "r²SCAN without spin–orbit coupling or phonons, as the bare bands' conductivity masses, averaged over each edge's carriers at 300 K", "program": "The DFT code and BoltzTraP2 26.3.1", "known_error": "We have no test on bands as narrow as its holes', whose masses depend strongly on the functional, and whose real carriers often hop as small polarons, while in our tests the electrons' masses of 12 semiconductors were 8% off HSE06's."}, "notes": ["A carrier's mass is the harmonic mean over directions.", "The distance to the next band is the least at one k-point, among the states within 0.1 eV of the edge.", "A density-of-states mass gives the effective density of states at 300 K, and can lie under the conductivity mass where a band isn't parabolic.", "Values are capped at 50 mₑ. A heavier mass is only rough, and the interpolation's noise can make it far too light.", "The remaining notes are on the crystal's structure and ground state.", "The gap in r²SCAN is typically 20 to 30% too narrow, by our tests."], "caution": "The crystal's structure or ground state is in some doubt; see the notes after the results.", "structure": {"cell": {"a": 6.14, "c": 29.706}, "sites": [["Rb", "6c", 0, 0, 0.1326], ["Rb", "6c", 0, 0, 0.2704], ["Y", "6c", 0, 0, 0.4002], ["I", "3a", 0, 0, 0], ["I", "3b", 0, 0, 0.5], ["O", "18h", 0.1402, 0.8598, 0.4609], ["O", "18h", 0.1455, 0.8545, 0.0362]], "relaxed_in": "r²SCAN", "starting_structure": "a calculated one from the Alexandria database"}, "values": {"electron_mass_mₑ": 1.1, "electron_masses_by_direction_mₑ": {"in the ab plane": 1.4, "along c": 0.76}, "electron_density_of_states_mass_mₑ": 1.0, "effective_density_of_conduction_states_at_300_K_per_cm3": 2.6e+19, "conduction_bottom_at": "Γ", "distance_to_the_next_conduction_band_eV": 1.04, "hole_mass_mₑ": 6.6, "hole_masses_by_direction_mₑ": {"in the ab plane": 4.5, "along c": "over 50"}, "hole_density_of_states_mass_mₑ": 5.6, "effective_density_of_valence_states_at_300_K_per_cm3": 3.3e+20, "valence_top_at": "Γ", "distance_to_the_next_valence_band_eV": 0.38}, "ground_state": {"method": "r²SCAN", "program": "dft", "energy_above_hull_meV_per_atom": 27, "magnetic_order": "none"}, "notes_on_the_results": {"notes": ["Holes, whose edge lies at Γ: 4.49 mₑ in the ab plane and 120 along c, with a harmonic mean of 6.61. Their density-of-states mass, with all bands and valleys, is 5.57 mₑ. At the edge's own wavevector, the next band lies 0.44 eV lower. Among the states within 0.1 eV of the edge, that vertical distance falls to about 0.38 eV.", "The remaining notes are on the crystal's structure and ground state.", "The crystal lies 27 meV per atom above another structure of this formula, one from our own calculations in space group Fm-3m."]}, "run_times": {"this_property": ["r²SCAN single point with band energies (20 atoms, 32 k-points, bands at 28 k-points): 19 s on 4 vCPUs (Intel Xeon).", "r²SCAN single point with band energies, 4 runs (20 atoms, 32 k-points): from 7 s (bands at 41 k-points) to 27 s (bands at 320 k-points) on 16 vCPUs (Intel Xeon), summing to 72 s.", "BoltzTraP2, band interpolation and Boltzmann transport (20 atoms, 4 bands, 121 irreducible k-points): 4 s on 4 vCPUs (AMD EPYC).", "Together these used 21 vCPU-minutes."]}}